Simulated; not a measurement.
{"formula": "WMoO6", "space_group": "R3m", "property": "phonon spectrum", "method": {"name": "harmonic phonons by finite displacements in r²SCAN", "program": "Our DFT code for the forces and phonopy 4.13 for the interpolation, with our own scripts for the force constants and sums", "known_error": "In our tests of r²SCAN, 11 of 136 crystals with a measured structure had an imaginary mode, and in 7 crystals whose lowest mode was at 20i to 73i cm⁻¹, VASP's lay within 9 cm⁻¹ of it."}, "notes": ["The force constants are from frozen waves at 4 distinct wavevectors, on a superlattice that is at least 10 Å across.", "The LO–TO splitting is from Born charges and ε∞ found by perturbation theory in our DFT code with r²SCAN.", "The optical frequencies at Γ are without the shift of the longitudinal modes.", "The zone's boundary is listed only where a wave doubles the cell.", "The dispersion's lines are in the reciprocal axes of the conventional cell, and run from Γ up to the wave that doubles the primitive cell. A point with * is interpolated, which is least sure for the lowest branches, and can make a real mode imaginary. At ζ = 0 the longitudinal modes have their shift for that direction.", "A negative frequency is an imaginary one.", "Wavevectors q are in the reciprocal axes of the conventional cell.", "The values leave out spin–orbit coupling.", "The remaining notes are on the crystal's structure and ground state.", "The gap in r²SCAN is typically 20 to 30% too narrow, by our tests."], "caution": "Some of these results are doubtful; see the notes after them.", "values": {"has_imaginary_modes": true, "most_imaginary_frequency_cm-1": -50, "most_imaginary_at": "Γ", "highest_frequency_cm-1": 1062, "optical_frequencies_at_gamma_cm-1": [-50, -49, -49, 227, 239, 239, 288, 288, 299, 314, 314, 340, 428, 428, 437, 674, 674, 793, 812, 812, 1061], "highest_longitudinal_frequency_at_gamma_cm-1": 1062, "frequencies_at_zone_boundary_cm-1": {"q = (0, 1/2, 1)": [-49, 75, 77, 116, 208, 224, 239, 246, 284, 304, 310, 331, 335, 336, 348, 381, 420, 435, 664, 705, 753, 828, 998, 1033], "q = (1/2, 0, 1/2)": [88, 99, 129, 150, 175, 192, 195, 217, 246, 266, 275, 305, 364, 369, 377, 381, 405, 413, 750, 767, 801, 807, 1010, 1033], "q = (0, 0, 3/2)": [89, 89, 96, 96, 158, 166, 197, 238, 238, 257, 267, 267, 379, 379, 382, 382, 421, 437, 747, 747, 765, 765, 1001, 1035]}, "dispersion_cm-1": {"(ζ, 0, 0)": {"ζ = 0": [-50, -49, -49, 0, 0, 0, 227, 239, 244, 288, 290, 299, 314, 340, 396, 428, 428, 437, 674, 793, 812, 812, 978, 1061], "ζ = 3/8*": [64, 74, 112, 130, 155, 156, 215, 233, 253, 283, 286, 313, 337, 342, 391, 398, 404, 425, 700, 791, 798, 808, 998, 1046], "ζ = 3/4*": [74, 92, 105, 136, 152, 178, 200, 218, 244, 287, 296, 322, 333, 333, 388, 396, 421, 429, 722, 744, 762, 805, 999, 1038], "ζ = 9/8*": [73, 77, 80, 106, 136, 163, 204, 226, 240, 280, 284, 291, 341, 350, 399, 403, 420, 437, 700, 737, 766, 804, 992, 1044], "ζ = 3/2": [-49, 75, 77, 116, 208, 224, 239, 246, 284, 304, 310, 331, 335, 336, 348, 381, 420, 435, 664, 705, 753, 828, 998, 1033]}, "(ζ, ζ, 0)": {"ζ = 0": [-50, -49, -49, 0, 0, 0, 227, 239, 244, 288, 290, 299, 314, 340, 396, 428, 428, 437, 674, 793, 812, 812, 978, 1061], "ζ = 1/6*": [72, 78, 94, 98, 105, 128, 223, 241, 251, 279, 299, 308, 320, 336, 396, 404, 419, 425, 690, 795, 803, 811, 991, 1053], "ζ = 1/4*": [98, 108, 131, 141, 151, 164, 204, 227, 263, 285, 304, 324, 330, 340, 375, 401, 402, 420, 702, 787, 794, 804, 1003, 1038], "ζ = 1/3*": [91, 112, 126, 139, 186, 194, 207, 221, 280, 298, 310, 328, 337, 346, 356, 378, 415, 417, 707, 748, 774, 814, 1011, 1024], "ζ = 1/2": [-49, 75, 77, 116, 208, 224, 239, 246, 284, 304, 310, 331, 335, 336, 348, 381, 420, 435, 664, 705, 753, 828, 998, 1033]}, "(0, 0, ζ)": {"ζ = 0": [-50, -49, -49, 0, 0, 0, 227, 239, 239, 288, 288, 314, 314, 318, 421, 428, 428, 437, 674, 674, 812, 812, 964, 1062], "ζ = 3/8*": [-13, -11, -11, 21, 21, 65, 223, 237, 237, 288, 288, 312, 319, 319, 421, 425, 425, 438, 681, 681, 809, 809, 968, 1060], "ζ = 3/4*": [44, 44, 73, 73, 79, 125, 211, 234, 234, 283, 283, 295, 336, 336, 415, 415, 420, 439, 700, 700, 799, 799, 978, 1052], "ζ = 9/8*": [71, 71, 96, 96, 125, 173, 191, 234, 234, 272, 274, 274, 358, 358, 400, 400, 421, 438, 726, 726, 782, 782, 993, 1042], "ζ = 3/2": [89, 89, 96, 96, 158, 166, 197, 238, 238, 257, 267, 267, 379, 379, 382, 382, 421, 437, 747, 747, 765, 765, 1001, 1035]}}, "density_of_states": {"bin_width_cm-1": 100, "percent_of_modes": [9, 15, 19, 21, 10, 0, 2, 11, 4, 2, 7], "percent_imaginary": 0.6}, "mean_frequency_cm-1": null, "zero_point_energy_meV_per_atom": null, "vibrational_entropy_J_per_K_mol_atoms": null, "isochoric_heat_capacity_J_per_K_mol_atoms": null}, "structure": {"cell": {"a": 5.403, "c": 13.37}, "sites": [["W", "3a", 0, 0, 0], ["Mo", "3a", 0, 0, 0.4995], ["O", "9b", 0.1656, 0.8344, 0.6045], ["O", "9b", 0.1663, 0.8337, 0.1048]], "relaxed_in": "r²SCAN", "starting_structure": "a calculated one from the Alexandria database"}, "ground_state": {"method": "r²SCAN", "program": "our DFT code", "energy_above_hull_meV_per_atom": 23, "magnetic_order": "none"}, "notes_on_the_results": {"notes": ["There are imaginary modes at 2 of the 4 wavevectors that were calculated. The lowest calculated mode is 50i cm⁻¹ at Γ. It has 100% of its kinetic energy on O, and moves the atoms mostly perpendicular to c. O moves furthest. So the crystal would distort at 0 K, unless zero-point motion prevents it. Heat can make such a structure stable, which harmonic phonons can't show.", "The sums over the modes don't count as values, since they need every mode to be real. With every imaginary mode, which is 0.6% of all, taken as a real one of the same size, the sums over the zone give a mean frequency of 404 cm⁻¹, a zero-point energy of 75.1 meV per atom, and at 298 K an entropy of 19.4 and a heat capacity of 18.1 J/(K·mol of atoms). The lowest gap in the spectrum runs from 439 to 664 cm⁻¹.", "The remaining notes are on the crystal's structure and ground state.", "Another structure of this formula, one from our own calculations in space group Pmn2_1, lies 19 meV per atom below the crystal."]}, "run_times": {"this_property": ["Our DFT code, r²SCAN single point, 13 runs (8 atoms, 6×6×6 k-mesh): 8 to 24 s each on 4 vCPUs (AMD EPYC), summing to 4.1 min.", "Our DFT code, r²SCAN single point, 34 runs (16 atoms, 108 k-points): 8 to 19 s each on 16 vCPUs (AMD EPYC), summing to 7.1 min.", "Our DFT code, r²SCAN DFPT permittivity and Born charges with their ground state (8 atoms, 5×5×5 k-mesh, further k-points of its own for the field's response): 25 s on 4 vCPUs (AMD EPYC).", "phonopy, phonon spectrum and thermal properties from given force constants (8 atoms): 3 s on 4 vCPUs (AMD EPYC).", "phonopy, phonon density of states from given force constants (8 atoms): 3 s on 4 vCPUs (AMD EPYC).", "phonopy, phonon dispersion from given force constants (8 atoms): 1 s on 4 vCPUs (AMD EPYC).", "Together these used 2.2 vCPU-hours."]}}